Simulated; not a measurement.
{"formula": "BiPtScO6", "space_group": "P4_2nm", "property": "elastic stiffness", "method": {"name": "r²SCAN, from the stresses under strains of about 1% with the atoms relaxed, at 0 K", "program": "dft", "known_error": "In our tests of r²SCAN on semiconductors and insulators without moments, the bulk modulus was typically 6% from the measured one (167 crystals), and the shear modulus 4%, mostly too high (57). The strained cells have tetrahedra with Blöchl's correction."}, "notes": ["The constants are the independent ones, in Voigt's notation, with x along a and y in the plane of a and b.", "The first three moduli are a polycrystal's, as Hill's means of Reuss's and Voigt's bounds, and they give the sound speeds and the Debye temperature. The hydrostatic bulk modulus is a single crystal's, in the limit of zero pressure. The minimum conductivity is Cahill's estimate of what vibrations alone would carry in the same solid fully disordered, at high temperature, and isn't the crystal's.", "An elastically stable crystal can still have unstable vibrations.", "The values leave out spin–orbit coupling."], "caution": "Some of these results are doubtful; see the notes after them.", "structure": {"cell": {"a": 4.766, "c": 9.703}, "sites": [["Bi", "2a", 0, 0, 0], ["Pt", "2a", 0, 0, 0.3345], ["Sc", "2a", 0, 0, 0.6681], ["O", "4c", 0.1857, 0.1857, 0.4975], ["O", "4c", 0.1891, 0.1891, 0.1771], ["O", "4c", 0.2025, 0.2025, 0.8318]], "relaxed_in": "r²SCAN", "starting_structure": "a calculated one from the Alexandria database"}, "values": {"bulk_modulus_GPa": 188, "shear_modulus_GPa": 77.1, "young_modulus_GPa": 203, "poisson_ratio": 0.32, "elastically_stable": true, "elastic_constants_GPa": {"C11": 217, "C12": 173, "C13": 139, "C33": 393, "C44": 84.0, "C66": 180}, "density_g_per_cm3": 8.21, "hydrostatic_bulk_modulus_GPa": 185, "bulk_modulus_bounds_GPa": [185, 192], "shear_modulus_bounds_GPa": [59.5, 94.6], "universal_anisotropy_index": 3.0, "bulk_over_shear_modulus": 2.44, "young_moduli_along_x_y_z_GPa": [77.7, 77.7, 294], "linear_compressibilities_along_x_y_z_per_TPa": [2.21, 2.21, 0.98], "longitudinal_sound_speed_km_per_s": 5.95, "transverse_sound_speed_km_per_s": 3.06, "mean_sound_speed_km_per_s": 3.43, "debye_temperature_K": 443, "minimum_lattice_thermal_conductivity_W_per_m_K": 1.3}, "ground_state": {"method": "r²SCAN", "program": "dft", "energy_above_hull_meV_per_atom": 65, "magnetic_order": "none"}, "notes_on_the_results": {"notes": ["The crystal is so anisotropic that its polycrystal's shear modulus, and what follows from that, is only a rough guide.", "The remaining notes are on the crystal's structure and ground state.", "In r²SCAN, a gap as narrow as this crystal's is often half the real one, or less."]}, "run_times": {"this_property": ["r²SCAN relaxation in a fixed cell for the elastic constants, 4 runs (18 atoms, 1,372 k-points): from 43 s (5 steps) to 94 s (6 steps) on 16 vCPUs, summing to 5.0 min."]}}